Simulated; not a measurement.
{"material": "amorphous SiO₂/largely crystalline HfO₂ with an oxide layer of La, at 3.6×10¹⁴ cations/cm²", "family": "thinner and thicker dipole layers between amorphous silica and largely crystalline hafnia", "design": {"dopant": "La", "codopant": null, "share": 50, "cations": 4}, "added_cations_1e14_per_cm2": {"La": 3.63}, "method": "Learned potentials made this structure. NEP89 quenched the two films, and PET-MAD relaxed them, and then, with every mass set to 25 u, melted the middle of the stack at 5000 K, held it at 3200 K for 4.5 ps, cooled it to 1400 K in 9 ps and then to 100 K, and relaxed it. r²SCAN at 500 eV (PAW, Γ point, dipole correction) then relaxed it for up to 12 steps, towards 0.12 eV/Å. Atoms tagged 0 stayed where the potentials put them, and those tagged 2 moved as one body. The undoped stacks' and crystalline oxides' values were calculated beforehand in the DFT code, with the same PAW files. A threshold shift is the vacuum step of a blank, which is the same stack with a layer of HfO₂, less this stack's. The blank's layer has as many cations as this one. What HSE06 adds to the blank is taken from a blank with eight. No cell was tested for whether bonds still join the silica to the hafnia.", "check_against_measurements": "At this dose the method failed its check. With La, Al and Y, mean shifts from the blank were 0.165 V off, where predicting no shift gives 0.166, though the three came out in the measured order. From the stack with no layer, which wasn't the check's zero, they were 0.05 V off. The measured values were interpolated or scaled from other doses, and the other elements and quantities are unchecked at this one. Measured with La alone, in other stacks: −55 mV for each 10¹⁴/cm² (Suarez-Segovia et al., IEEE Electron Device Letters), and −0.35 V from a cap of unknown dose (Sato et al., VLSI Symposium 2008).", "limits": "There is no silicon channel, gate metal or fixed charge, and the layer was put at the interface by hand. The potentials have no explicit long-range electrostatics. PET-MAD's energies favour large dipoles more than r²SCAN's do, so it probably exaggerates differences between layers. The slab's free faces can set its gap. The melt's height is fixed by an assumed volume for each oxide, which the added thickness mostly repeats.", "note": "This is one small glass. Its step scatters from glass to glass by 0.6 to 1.2 V, depending on the layer, so only the mean of many is a prediction. A state's shares are as the DFT code divides it among the atoms, and another division would give other shares.", "zero_of_the_shifts": "The blank only adds HfO₂ to HfO₂, which should shift nothing, yet its vacuum step lies 0.21 ± 0.05 V from that of the stack with no layer, for an unknown cause. So the zero of these shifts is unsure by about that much, and those from the blank were mostly more negative than the measured ones.", "threshold_shift_of_all_cells_V": {"mean": -0.358, "standard_error": 0.069, "cells": 128, "mean_from_the_stack_with_no_layer": -0.145}, "r2SCAN": {"vacuum_step_hafnia_less_silica_eV": -0.275, "slab_gap_eV": 3.922, "highest_filled_state_shares": {"Si": 0.0, "O": 0.95, "Hf": 0.04, "La": 0.01}, "lowest_empty_state_shares": {"Si": 0.01, "O": 0.16, "Hf": 0.14, "La": 0.69}, "threshold_shift_V": -1.303, "largest_force_left_eV_per_angstrom": 0.099, "dopants": {"La": {"effective_coordination_number": 5.56, "oxygen_bond_angstrom": 2.455, "share_of_its_oxygens_on_Si": 0.5, "share_of_its_oxygens_on_Hf": 0.68}}, "Si_O_Si_bridges": 43, "oxygens_on_one_Si": 10, "O_O_bonds": 0}, "structure_from_the_learned_potentials": {"cell_angstrom": [10.5, 10.5, 28.0], "elements": "Si O O O O Si O Si O O O O O O O O Si O O O O Si Si O Si Si Si Si O O O O O O O O O Si O O O Si Si O O O Si O Si Si Si Si O O Si O O O O O O O Si Si O O Si Si O Si O O O O O O O Hf O O O O O O Hf Hf Hf Hf Hf Hf Hf O O Hf Hf Hf Hf Hf Hf Hf Hf Hf Hf O O O O O Hf O O O Hf O O Hf O O O O O O O O O O O O O Hf O O Hf O O O O O Hf O O O O O La O O O O La O O La La", "tags": "0000011001100101111111111000100010000001101111100111010010010100111111102211121211121211122221211111122122122111212211122212221222112222111221121111111111", "positions_angstrom": [[9.438, 1.567, 7.379], [3.667, 6.087, 7.538], [10.252, 8.343, 5.758], [7.912, 2.169, 7.531], [0.241, 3.894, 8.66], [0.805, 7.184, 11.376], [0.065, 9.665, 13.662], [0.986, 3.529, 7.286], [6.335, 0.138, 7.293], [6.758, 5.821, 11.577], [8.144, 4.645, 13.33], [3.45, 8.221, 9.061], [4.907, 9.695, 5.401], [1.939, 1.777, 10.807], [9.073, 8.654, 8.257], [2.543, 4.566, 15.054], [2.826, 5.971, 15.924], [6.9, 3.11, 11.465], [0.818, 5.684, 10.702], [6.288, 9.563, 13.804], [3.385, 10.178, 11.776], [6.223, 7.037, 10.653], [10.101, 0.697, 13.043], [1.782, 6.99, 15.291], [10.157, 4.986, 9.749], [6.342, 1.71, 7.648], [2.511, 9.424, 8.471], [1.383, 8.343, 5.962], [2.306, 7.767, 11.519], [2.467, 2.821, 7.409], [5.47, 8.047, 7.342], [5.261, 2.635, 6.832], [8.487, 0.7, 13.448], [9.355, 0.16, 6.598], [1.267, 4.969, 6.612], [10.402, 2.577, 6.523], [9.43, 6.233, 8.998], [3.481, 10.419, 5.813], [10.253, 1.352, 8.772], [1.611, 10.159, 9.563], [5.404, 6.422, 9.419], [2.72, 5.62, 6.292], [7.379, 10.146, 12.82], [9.03, 4.401, 10.782], [6.13, 1.824, 9.246], [5.115, 7.921, 11.533], [3.216, 1.326, 11.772], [7.583, 8.795, 6.013], [6.082, 9.27, 6.478], [6.149, 1.802, 10.851], [3.615, 8.591, 12.095], [9.054, 7.711, 9.519], [2.229, 6.995, 5.528], [10.257, 0.62, 11.396], [9.071, 9.065, 6.669], [2.196, 9.582, 5.243], [4.585, 1.933, 11.192], [1.453, 8.596, 7.568], [3.56, 4.339, 5.625], [7.542, 7.818, 10.135], [3.37, 10.364, 7.453], [10.285, 8.116, 10.504], [4.518, 7.212, 8.35], [3.714, 2.834, 6.312], [0.241, 1.865, 13.892], [7.005, 6.015, 15.994], [9.582, 8.299, 13.521], [7.724, 4.467, 11.791], [3.138, 1.993, 13.254], [0.71, 0.908, 10.09], [6.792, 0.433, 11.491], [3.457, 1.497, 5.382], [0.222, 9.716, 20.731], [3.727, 1.942, 20.939], [8.977, 7.681, 14.861], [0.92, 0.402, 16.733], [5.427, 8.453, 19.095], [7.226, 0.469, 22.32], [7.204, 8.382, 17.119], [7.221, 9.715, 20.732], [5.413, 3.198, 19.113], [3.752, 3.218, 17.017], [1.937, 3.49, 19.049], [5.473, 6.876, 22.75], [7.226, 4.584, 18.695], [3.725, 0.468, 22.318], [5.508, 1.862, 17.339], [7.352, 9.923, 18.552], [3.732, 9.848, 18.646], [1.974, 8.307, 21.215], [8.974, 3.06, 21.235], [8.972, 4.434, 22.704], [1.975, 1.619, 22.755], [5.47, 7.353, 17.356], [5.474, 8.306, 21.215], [0.311, 9.736, 18.588], [4.027, 3.293, 14.494], [6.968, 4.156, 15.144], [9.05, 7.286, 16.986], [3.771, 4.481, 18.637], [2.062, 1.902, 17.538], [7.223, 5.726, 22.33], [3.723, 5.726, 22.329], [4.403, 6.415, 15.766], [8.973, 6.875, 22.75], [5.472, 9.68, 22.682], [9.011, 8.5, 19.04], [1.972, 4.434, 22.704], [5.475, 3.058, 21.236], [9.135, 0.446, 18.409], [8.949, 3.363, 19.05], [7.059, 0.645, 16.892], [0.223, 5.725, 22.328], [3.751, 8.341, 13.664], [3.722, 4.466, 20.75], [0.225, 0.469, 22.318], [5.634, 2.435, 15.234], [5.452, 5.733, 18.541], [2.014, 0.664, 19.044], [0.223, 4.467, 20.748], [5.473, 4.434, 22.704], [7.224, 4.468, 20.749], [2.029, 8.617, 19.098], [0.224, 1.944, 20.94], [8.977, 9.679, 22.683], [1.972, 6.875, 22.748], [0.439, 3.067, 16.958], [3.724, 7.19, 20.933], [0.223, 7.189, 20.932], [8.974, 8.305, 21.215], [2.646, 5.723, 17.535], [10.242, 5.585, 16.654], [1.976, 3.058, 21.235], [8.975, 1.618, 22.757], [7.223, 7.189, 20.932], [7.226, 1.944, 20.941], [8.762, 3.347, 15.366], [5.31, 4.626, 13.881], [10.478, 4.453, 18.373], [5.477, 1.619, 22.757], [1.975, 9.681, 22.683], [3.941, 8.629, 16.999], [0.087, 8.516, 16.965], [3.719, 9.714, 20.73], [5.94, 7.302, 14.021], [5.507, 0.478, 18.857], [6.858, 3.49, 17.104], [8.357, 8.801, 12.533], [3.686, 0.73, 16.977], [9.206, 1.3, 16.183], [0.034, 7.129, 12.828], [8.722, 5.87, 18.515], [2.136, 9.164, 15.477], [0.034, 4.466, 14.651]]}, "structure_after_r2SCAN": {"cell_angstrom": [10.5, 10.5, 28.0], "elements": "Si O O O O Si O Si O O O O O O O O Si O O O O Si Si O Si Si Si Si O O O O O O O O O Si O O O Si Si O O O Si O Si Si Si Si O O Si O O O O O O O Si Si O O Si Si O Si O O O O O O O Hf O O O O O O Hf Hf Hf Hf Hf Hf Hf O O Hf Hf Hf Hf Hf Hf Hf Hf Hf Hf O O O O O Hf O O O Hf O O Hf O O O O O O O O O O O O O Hf O O Hf O O O O O Hf O O O O O La O O O O La O O La La", "tags": "0000011001100101111111111000100010000001101111100111010010010100111111102211121211121211122221211111122122122111212211122212221222112222111221121111111111", "positions_angstrom": [[9.438, 1.567, 7.379], [3.667, 6.087, 7.538], [10.252, 8.343, 5.758], [7.912, 2.169, 7.531], [0.241, 3.894, 8.66], [0.791, 7.141, 11.349], [-0.05, 9.533, 13.584], [0.986, 3.529, 7.286], [6.335, 0.138, 7.293], [6.755, 5.769, 11.512], [8.11, 4.591, 13.257], [3.45, 8.221, 9.061], [4.907, 9.695, 5.401], [1.91, 1.725, 10.789], [9.073, 8.654, 8.257], [2.479, 4.389, 14.811], [2.798, 5.777, 15.668], [6.896, 3.055, 11.392], [0.826, 5.648, 10.669], [6.244, 9.501, 13.742], [3.412, 10.081, 11.624], [6.226, 6.992, 10.607], [10.039, 0.578, 12.972], [1.74, 6.806, 15.083], [10.147, 4.978, 9.735], [6.342, 1.71, 7.648], [2.511, 9.424, 8.471], [1.383, 8.343, 5.962], [2.291, 7.705, 11.506], [2.467, 2.821, 7.409], [5.47, 8.047, 7.342], [5.261, 2.635, 6.832], [8.43, 0.618, 13.36], [9.355, 0.16, 6.598], [1.267, 4.969, 6.612], [10.402, 2.577, 6.523], [9.43, 6.233, 8.998], [3.481, 10.419, 5.813], [10.253, 1.352, 8.772], [1.583, 10.133, 9.539], [5.408, 6.378, 9.373], [2.72, 5.62, 6.292], [7.31, 10.082, 12.738], [9.021, 4.359, 10.737], [6.058, 1.798, 9.225], [5.126, 7.872, 11.466], [3.186, 1.21, 11.726], [7.583, 8.795, 6.013], [6.082, 9.27, 6.478], [6.092, 1.765, 10.83], [3.637, 8.515, 12.033], [9.051, 7.706, 9.513], [2.229, 6.995, 5.528], [10.202, 0.524, 11.33], [9.071, 9.065, 6.669], [2.196, 9.582, 5.243], [4.537, 1.926, 11.213], [1.453, 8.596, 7.568], [3.56, 4.339, 5.625], [7.525, 7.788, 10.078], [3.37, 10.364, 7.453], [10.293, 8.103, 10.482], [4.518, 7.212, 8.35], [3.714, 2.834, 6.312], [0.231, 1.739, 13.775], [6.97, 5.679, 15.924], [9.461, 8.181, 13.419], [7.703, 4.415, 11.725], [3.039, 1.711, 13.25], [0.684, 0.869, 10.076], [6.717, 0.374, 11.422], [3.457, 1.497, 5.382], [0.103, 9.342, 20.481], [3.608, 1.568, 20.689], [8.738, 7.517, 14.68], [0.746, 0.144, 16.548], [5.312, 8.119, 18.879], [7.106, 0.096, 22.07], [7.028, 8.057, 16.868], [7.102, 9.342, 20.483], [5.283, 2.838, 18.841], [3.674, 2.932, 16.698], [1.853, 3.168, 18.797], [5.354, 6.503, 22.501], [7.134, 4.244, 18.456], [3.606, 0.094, 22.068], [5.412, 1.513, 17.087], [7.205, 9.573, 18.322], [3.603, 9.528, 18.425], [1.854, 7.933, 20.966], [8.855, 2.686, 20.985], [8.853, 4.06, 22.454], [1.856, 1.246, 22.505], [5.332, 7.006, 17.182], [5.355, 7.933, 20.965], [0.188, 9.415, 18.343], [3.966, 3.042, 14.421], [6.9, 3.886, 14.97], [8.927, 6.987, 16.837], [3.685, 4.149, 18.392], [1.939, 1.594, 17.309], [7.104, 5.352, 22.08], [3.604, 5.353, 22.079], [4.38, 6.195, 15.486], [8.854, 6.502, 22.5], [5.353, 9.307, 22.432], [8.881, 8.12, 18.763], [1.852, 4.06, 22.454], [5.356, 2.685, 20.986], [8.986, 0.1, 18.282], [8.857, 3.005, 18.788], [6.95, 0.282, 16.677], [0.104, 5.352, 22.078], [3.776, 8.28, 13.593], [3.603, 4.093, 20.5], [0.106, 0.096, 22.068], [5.6, 2.116, 15.026], [5.366, 5.374, 18.342], [1.896, 0.351, 18.814], [0.104, 4.094, 20.499], [5.354, 4.061, 22.454], [7.105, 4.094, 20.499], [1.893, 8.282, 18.845], [0.105, 1.571, 20.69], [8.858, 9.305, 22.433], [1.853, 6.502, 22.499], [0.357, 2.822, 16.736], [3.605, 6.816, 20.684], [0.104, 6.816, 20.682], [8.855, 7.932, 20.966], [2.696, 5.476, 17.283], [10.195, 5.352, 16.492], [1.857, 2.685, 20.985], [8.856, 1.245, 22.507], [7.104, 6.816, 20.682], [7.107, 1.57, 20.691], [8.698, 3.098, 15.127], [5.268, 4.334, 13.756], [10.371, 4.154, 18.181], [5.358, 1.245, 22.508], [1.856, 9.307, 22.434], [3.831, 8.323, 16.804], [-0.056, 8.241, 16.708], [3.6, 9.341, 20.48], [6.054, 7.233, 13.97], [5.376, 0.14, 18.617], [6.842, 3.081, 16.895], [8.267, 8.727, 12.416], [3.546, 0.422, 16.734], [9.054, 1.13, 16.121], [-0.05, 7.035, 12.755], [8.635, 5.517, 18.344], [2.089, 8.981, 15.274], [-0.007, 4.213, 14.481]]}, "run_times": ["melt and quench of 2 cells with the learned potential PET-MAD, 64 runs (154 atoms): 1,943 to 4,357 s each on 4 vCPUs (AMD EPYC, Intel Xeon).", "r²SCAN relaxation, 128 runs (154 atoms): 103 to 865 s each on 16 vCPUs (AMD EPYC, Intel Xeon).", "HSE06 single point, 4 runs (154 atoms): 361 to 417 s each on 16 vCPUs (AMD EPYC)."]}